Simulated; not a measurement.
{"formula": "Mg5Ni2Ga12", "space_group": "Cmmm", "property": "orbital make-up of the electronic states", "method": {"name": "r²SCAN, with Löwdin's projections of the states", "program": "our DFT code", "known_error": "In our tests on 61 crystals, our DFT code and VASP agreed within 0.05 eV on a centre and 1 point on a share nine times in ten, but another choice of orbitals often changes a share by 10 to 60% of itself, and typically moves a centre by 0.1 eV, or by 0.3 for an early metal's d and 0.7 for a metal's p."}, "notes": ["Our DFT code projects the states on free atoms' orbitals, made orthogonal by Löwdin's method, and our own script averages over energy, so counts and shares are approximate.", "A shell's centre is the mean energy of the middle 80% of its filled states, over all its element's atoms, and its marks are the means around their 10% and 90% points. Its count includes its share of the bonds, so a formally empty shell has one too.", "Energies are from the Fermi level, and states are counted down to −12 eV, or −17 for Ga 4s and Ga 4p. A shell may have gaps between its marks, so its centre is a mean and needn't be a level. Weight in a distant band can pull a mark far out, and the centre too.", "Densities of states are of both spins, and are converged to about 5%, except beside narrow peaks and in dips. Those at the Fermi level are averaged over about 0.1 eV, so beside a steep edge they take in its tail.", "The rest of the states lies in shells that aren't named, such as most elements' outer s, or in no orbital, as between the atoms. Most metals' empty p shells aren't projected on, so their neighbours' counts and shares take in part of that weight."], "structure": {"cell": {"a": 8.428, "b": 12.475, "c": 6.053}, "sites": [["Mg", "2a", 0, 0, 0], ["Mg", "4i", 0, 0.2661, 0], ["Mg", "4j", 0, 0.3214, 0.5], ["Ni", "4h", 0.2697, 0, 0.5], ["Ga", "4j", 0, 0.101, 0.5], ["Ga", "4l", 0, 0.5, 0.2132], ["Ga", "16r", 0.2335, 0.1421, 0.221]], "relaxed_in": "r²SCAN", "starting_structure": "a calculated one from the Alexandria database"}, "values": {"filled_shells": {"Ni 3d": {"electrons_per_atom": 8.9, "centre_eV": -2.33, "lower_mark_eV": -3.7, "upper_mark_eV": -1.2}, "Ga 4s": {"electrons_per_atom": 1.2, "centre_eV": -6.61, "lower_mark_eV": -10.2, "upper_mark_eV": -2.0}, "Ga 4p": {"electrons_per_atom": 2.5, "centre_eV": -3.81, "lower_mark_eV": -8.5, "upper_mark_eV": -0.8}}, "states_at_the_fermi_level_per_eV_per_atom": 0.3, "mean_states_per_eV_per_atom_in_ranges_from_the_fermi_level": {"−1.5 to 0 eV": 0.36, "−0.3 to 0 eV": 0.28, "0 to 0.3 eV": 0.29, "0 to 1.5 eV": 0.32}, "shares_at_the_fermi_level_percent": {"Ga 4p": 57, "Ga 4s": 16, "Ni 3d": 15, "the rest": 12}, "states_at_the_fermi_level_per_eV_per_atom_of_its_element": {"Ni 3d": 0.43, "Ga 4s": 0.074, "Ga 4p": 0.27}}, "ground_state": {"method": "r²SCAN", "program": "our DFT code", "energy_above_hull_meV_per_atom": 62, "magnetic_order": "none"}, "notes_on_the_results": {"notes": ["Within 1.5 eV of the Fermi level the density of states, per eV and atom and averaged over about 0.1 eV, is highest (0.49) at −1.15 eV. Within 1.5 eV of the Fermi level it is lowest (0.27) at −0.20 eV.", "The remaining notes are on the crystal's structure and ground state.", "The crystal's relaxation began in space group C2/m with 19 atoms in the primitive cell, and ended within 0.03 Å of the higher symmetry of space group Cmmm."]}, "run_times": {"this_property": ["Our DFT code, r²SCAN single point with density of states (19 atoms, 150 k-points, 1,100-point k-mesh for the density of states): 90 s on 16 vCPUs (Intel Xeon)."]}}